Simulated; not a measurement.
{"formula": "Ti8Ge2C3N3", "space_group": "P-3m1", "property": "electric field gradients and quadrupole couplings", "method": {"name": "r²SCAN", "program": "dft", "known_error": "In our tests on 74 crystals, 83 quadrupole couplings of various elements lay typically 10% from the measured ones, and within 25% four times in five, though small ones can be far off."}, "notes": ["The gradients are for atoms at rest. Vzz is the tensor's principal value of largest size. A coupling is the size of eQVzz/h, for the isotope's tabulated quadrupole moment Q (Stone, IAEA, INDC(NDS)-0833, 2021). A site's number counts its element's sites in the structure's order."], "caution": "Some of these results are doubtful; see the notes after them.", "structure": {"cell": {"a": 3.045, "c": 22.716}, "sites": [["Ti", "2c", 0, 0, 0.1604], ["Ti", "2c", 0, 0, 0.3435], ["Ti", "2d", "1/3", "2/3", 0.0535], ["Ti", "2d", "1/3", "2/3", 0.4453], ["Ge", "2d", "1/3", "2/3", 0.2517], ["C", "1a", 0, 0, 0], ["C", "2d", "1/3", "2/3", 0.8881], ["N", "1b", 0, 0, 0.5], ["N", "2d", "1/3", "2/3", 0.6069]], "relaxed_in": "r²SCAN", "starting_structure": "a calculated one from the Open Quantum Materials Database"}, "values": {"sites": {"Ti1": {"Vzz_1e21_V_per_m2": 1.81, "asymmetry": 0.0, "isotope": "49Ti", "quadrupole_coupling_size_MHz": 10.8, "highest_NQR_line_MHz": 2.32}, "Ti2": {"Vzz_1e21_V_per_m2": 0.48, "asymmetry": 0.0, "isotope": "49Ti", "quadrupole_coupling_size_MHz": 2.85, "highest_NQR_line_MHz": 0.611}, "Ti3": {"Vzz_1e21_V_per_m2": 0.16, "asymmetry": 0.0, "isotope": "49Ti", "quadrupole_coupling_size_MHz": 0.945, "highest_NQR_line_MHz": 0.203}, "Ti4": {"Vzz_1e21_V_per_m2": null}, "Ge": {"Vzz_1e21_V_per_m2": -20.6, "asymmetry": 0.0, "isotope": "73Ge", "quadrupole_coupling_size_MHz": 97.4, "highest_NQR_line_MHz": 16.2}, "C1": {"Vzz_1e21_V_per_m2": 0.41, "asymmetry": 0.0}, "C2": {"Vzz_1e21_V_per_m2": 0.33, "asymmetry": 0.0}, "N1": {"Vzz_1e21_V_per_m2": -0.47, "asymmetry": 0.0, "Vzz_axis": "along c", "isotope": "14N", "quadrupole_coupling_size_MHz": 0.232, "highest_NQR_line_MHz": 0.174}, "N2": {"Vzz_1e21_V_per_m2": 0.02}}}, "ground_state": {"method": "r²SCAN", "program": "dft", "energy_above_hull_meV_per_atom": 21, "magnetic_order": "none"}, "notes_on_the_results": {"notes": ["In 10²¹ V/m², Vzz comes out as +0.03 (asymmetry 0.00) at Ti4. That isn't given as a value, since it changes much with the k-points.", "At N2, a coarser mesh of k-points changes the gradient by 21%.", "By Löwdin's projections, N1's p orbital along the axis of Vzz holds 1.45 electrons, and the two across it 1.44 each on average; N2's p orbital along the axis of Vzz holds 1.42 electrons, and the two across it 1.42 each on average. These counts move charge from anions to cations, so they compare only between sites with like neighbours, and to about 0.03 electron. In our tests an imbalance of under 0.2 electron followed the gradient poorly.", "At Ti1, Ti2, Ti3, Ge, C1 and C2, a coarser mesh of k-points may change the gradient by up to a quarter, or by 0.04 × 10²¹ V/m² where it is small.", "At N2 the asymmetry comes out as 0.00, with Vzz along c, and 14N's coupling and highest NQR line as 0.012 and 0.009 MHz. Only Vzz is given as a value, and it shows only that the gradient is near zero, since in a metal so small a one may be mostly the k-mesh's noise."]}, "run_times": {"this_property": ["r²SCAN single point with electric field gradients, 2 runs (16 atoms): 10 s (768 k-points) and 15 s (1,089 k-points) on 16 vCPUs (AMD EPYC).", "r²SCAN single point (16 atoms, 768 k-points): 13 s on 16 vCPUs (AMD EPYC).", "Together these used 10 vCPU-minutes."]}}